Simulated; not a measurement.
{"formula": "La2NiN3", "space_group": "Immm", "property": "orbital make-up of the electronic states", "method": {"name": "r²SCAN, with Löwdin's projections of the states", "program": "our DFT code", "known_error": "In our tests on 61 crystals, our DFT code and VASP agreed within 0.05 eV on a centre and 1 point on a share nine times in ten, but another choice of orbitals often changes a share by 10 to 60% of itself, and typically moves a centre by 0.1 eV, or by 0.3 for an early metal's d and 0.7 for a metal's p."}, "notes": ["Our DFT code projects the states on free atoms' orbitals, made orthogonal by Löwdin's method, and our own script averages over energy, so counts and shares are approximate.", "A shell's centre is the mean energy of the middle 80% of its filled states, over all its element's atoms, and its marks are the means around their 10% and 90% points. Its count includes its share of the bonds, so a formally empty shell has one too.", "What a shell has below the lowest energy that is counted, as in the 2s bands of N, O and F, is left out, so its count can be short.", "Energies are from the Fermi level, and states are counted down to −12 eV. A shell may have gaps between its marks, so its centre is a mean and needn't be a level. Weight in a distant band can pull a mark far out, and the centre too.", "Densities of states are of both spins, and are converged to about 5%, except beside narrow peaks and in dips. Those at the Fermi level are averaged over about 0.1 eV, so beside a steep edge they take in its tail.", "The rest of the states lies in shells that aren't named, such as most elements' outer s, or in no orbital, as between the atoms. Most metals' empty p shells aren't projected on, so their neighbours' counts and shares take in part of that weight.", "The d shell of La is wide enough to take in part of the neighbours' states, so its weight in the filled states and at the Fermi level can be too high.", "The f shell of La is empty in the free atom, so its count is mixed in from other states, and its weight in the filled states and at the Fermi level depends much on the projection.", "The remaining notes are on the crystal's structure and ground state.", "r²SCAN can give a metal moments that are too large, or that the real one lacks, and can choose the wrong order."], "structure": {"cell": {"a": 3.722, "b": 3.737, "c": 12.699}, "sites": [["La", "4i", 0, 0, 0.3523], ["Ni", "2a", 0, 0, 0], ["N", "2d", 0.5, 0, 0.5], ["N", "4i", 0, 0, 0.1591]], "relaxed_in": "r²SCAN", "starting_structure": "a calculated one, made by putting other elements into a structure from the Materials Project or the Crystallography Open Database and relaxing it with the learned potential PET-OMat"}, "values": {"filled_shells": {"La 5d": {"electrons_per_atom": 1.4, "centre_eV": -2.28, "lower_mark_eV": -4.4, "upper_mark_eV": -0.8}, "La 4f": {"electrons_per_atom": 0.2, "centre_eV": -1.55, "lower_mark_eV": -4.1, "upper_mark_eV": -0.4}, "Ni 3d": {"electrons_per_atom": 8.4, "centre_eV": -2.52, "lower_mark_eV": -4.5, "upper_mark_eV": -0.8}, "N 2p": {"electrons_per_atom": 3.9, "centre_eV": -2.37, "lower_mark_eV": -4.7, "upper_mark_eV": -0.6}}, "states_at_the_fermi_level_per_eV_per_atom": 0.23, "mean_states_per_eV_per_atom_in_ranges_from_the_fermi_level": {"−1.5 to 0 eV": 0.89, "−0.3 to 0 eV": 0.28, "0 to 0.3 eV": 0.3, "0 to 1.5 eV": 0.23}, "shares_at_the_fermi_level_percent": {"N 2p": 56, "Ni 3d": 26, "La 5d": 9, "La 4f": 4, "the rest": 5}, "states_at_the_fermi_level_per_eV_per_atom_of_its_element": {"La 5d": 0.066, "La 4f": 0.031, "Ni 3d": 0.36, "N 2p": 0.26}}, "ground_state": {"method": "r²SCAN", "program": "our DFT code", "energy_above_hull_meV_per_atom": 23, "magnetic_order": "ferromagnetic"}, "notes_on_the_results": {"notes": ["Within 1.5 eV of the Fermi level the density of states, per eV and atom and averaged over about 0.1 eV, is highest (1.47) at −1.05 eV. It stays above half of that from −1.58 to −0.48 eV, which reaches beyond those 1.5 eV. Within 1.5 eV of the Fermi level it is lowest (0.14) at +1.00 eV."]}, "run_times": {"this_property": ["Our DFT code, r²SCAN single point with density of states (6 atoms, 10×10×10 k-mesh, 18×18×18 k-mesh for the density of states, spin-polarised): 37 s on 16 vCPUs (AMD EPYC)."]}}